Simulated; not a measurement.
{"formula": "HfPd2Zn3", "space_group": "P4mm", "property": "optical response and colour of a metal", "method": {"name": "r²SCAN", "program": "dft", "known_error": "In our tests on 21 metals, its reflectance near 633 nm missed the measured one by 4 percentage points in the median, but by 19 to 28 in copper, TiN and AuAl₂, and in an earlier test by 38 in VN."}, "notes": ["The spectrum is that of independent particles, without local fields or spin–orbit coupling. The free electrons' damping isn't calculated, but taken as 0.1 eV. The transitions between bands are smeared by 0.1 eV, and their lifetimes, which would smooth peaks and dips, are left out.", "A reflectance is a flat surface's at normal incidence, and the colour is that of its mirror reflection in daylight. They and ε are means over polarisations. The film is free-standing and has that mean ε, and the sunlight is AM1.5G. The sphere is far smaller than the wavelength, and a value for a range is a mean over photon energy.", "These are the figures of the magnetic order that is given, and can change much with that order. The plasma energy and colour can be far off if the moments are false.", "The lowest plasmon is taken as the first energy at which ε₁ rises through zero with an ε₂ under 2, or under 5 if that zero is sharp. The strongest peak of energy loss can lie far higher. Over 8 eV ε₁ often grazes zero, so the plasmon can be many eV wide, and another zero could have counted. Its energy hasn't been tested against measurement.", "The remaining notes are on the crystal's structure and ground state.", "r²SCAN can give a metal moments that are too large, or that the real one lacks, and can choose the wrong order."], "caution": "The crystal's structure or ground state is in some doubt; see the notes after the results.", "structure": {"cell": {"a": 3.201, "c": 8.98}, "sites": [["Hf", "1a", 0, 0, 0], ["Pd", "1a", 0, 0, 0.3489], ["Pd", "1b", 0.5, 0.5, 0.8131], ["Zn", "1a", 0, 0, 0.6566], ["Zn", "1b", 0.5, 0.5, 0.1967], ["Zn", "1b", 0.5, 0.5, 0.5002]], "relaxed_in": "r²SCAN", "starting_structure": "a calculated one from the Open Quantum Materials Database"}, "values": {"unscreened_plasma_energy_of_free_electrons_eV": 4.91, "least_unscreened_plasma_energy_over_polarisations_eV": 3.98, "polarisation_of_plasmon_and_onset": "across c", "lowest_plasmon_eV": 12.18, "interband_onset_eV": null, "reflectance_percent": {"450 nm": 42, "550 nm": 55, "633 nm": 58, "650 nm": 61}, "permittivity_at_633_nm": {"ε1": -6.3, "ε2": 12}, "interband_ε2": {"0.5 eV": 119, "0.75 eV": 58, "1 eV": 41, "1.25 eV": 29, "1.5 eV": 18, "2 eV": 12, "3 eV": 9.5, "5 eV": 8.7}, "plasmonic_quality_−ε1/ε2_at_633_nm": 0.53, "colour_CIELAB": {"L*": 79, "a*": -1, "b*": 11, "C*": 11}, "sunlight_absorbed_by_an_opaque_piece_percent": 35, "daylight_through_a_10_nm_film_percent": 35, "width_of_hyperbolic_range_eV": 0.0, "absorption_of_a_small_sphere_in_water_um2_per_um3": {"400 to 700 nm": 23, "700 to 1350 nm": 4.6}, "mean_interband_ε2_from_800_to_2500_nm": 48}, "ground_state": {"method": "r²SCAN", "program": "dft", "energy_above_hull_meV_per_atom": 86, "magnetic_order": "ferromagnetic", "kind_of_order_is_decided_in_this_method": false}, "notes_on_the_results": {"notes": ["The free electrons' plasma energy is 4.91 eV (5.3 across c and 4.0 along c). The plasmon is given for light polarised across c, where the crystal conducts best. That polarisation's ε₁ first rises through zero at 2.71 eV, but with an ε₂ of 10 that is too damped to count as a plasmon. The lowest zero that is sharp, or has little loss, is the plasmon at 12.18 eV.", "Up to 8 eV, the mean ε₂ of the transitions between bands has a local peak of 121 at 0.5 eV. For light polarised across c, the ε₂ of the transitions between bands is already over 1 at 0.3 eV, the lowest energy that is looked at, so no onset is given. A clear window, in which it stays under 1 just above the plasmon, is looked for only where the plasmon lies under 5 eV.", "At 633 nm, by axis, ε is −4.2 + 12i across c and −11 + 12i along c. Depending on the polarisation, it reflects 54% across c and 68% along c, a contrast of 14 points.", "The absorption of a small sphere of it in water has no strong, clear peak between 0.5 and 5 eV, but rises to 54 μm² per μm³ by 5 eV. The sphere's plasmon needs ε₁ near −3.5 and a small ε₂.", "From 4.35 eV to 5.70 eV, ε₁ is negative for one polarisation and positive for another, and that is the widest of several such stretches. But to count as hyperbolic it has to be larger in size than ε₂ in both, and no such range is 0.05 eV wide. Within that stretch it comes nearest at 5.01 eV, where ε is −1.6 + 8.6i across c and 1.6 + 8.9i along c.", "The remaining notes are on the crystal's structure and ground state.", "The magnetic order is undecided, since the lowest states are too close to rank with confidence."]}, "run_times": {"this_property": ["r²SCAN single point with independent-particle optics (6 atoms, 968 k-points, 484-point k-mesh for the optics, 95 bands, k·p interpolation between the k-points, spin-polarised): 2.3 min on 4 vCPUs (Intel Xeon)."]}}